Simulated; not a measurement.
{"formula": "C10H14Cl2N4O7P2", "space_group": "C2/c", "property": "point defect", "of": {"defect": "F on O's site", "site": ["O", "8f", 0.1573, 0.2962, 0.7824]}, "method": {"name": "r²SCAN+rVV10 supercell at one k-point, searched from several starting structures in PBEsol, relaxed in VASP, given its energies by single points in our DFT code, corrected for its size, and set against HSE06's band edges", "program": "VASP 6.6.1 for the supercells' structures, with our DFT code for their energies, our DFT code for the band edges and the permittivity, and pydefect 0.10.1 for the correction", "known_error": "Twenty donors' levels were 0.15 eV from measured ones on average, but the seven deeper than 0.1 eV were 0.4 off and the worst 1.4; formation energies were 0.5 eV off for Schottky and Frenkel pairs, nearly all in halides, and a like calculation of neutral oxygen vacancies was 0.8 eV off. All those tests but the oxygen vacancies' had VASP's energies for the supercells, and not our DFT code's. The cells weren't relaxed again in our DFT code, which would usually change the energies only slightly."}, "notes": ["Charges from +1 to −1 were calculated, in a supercell of 78 atoms whose images lie 10.1 Å apart. There, at one mean-value k-point, away from Γ, VASP relaxed 13 defect structures with PBEsol, and then, with r²SCAN+rVV10, the best at each charge that the defect held. A relaxation stops, often at its first step in the second functional, once it is predicted to gain under 4 meV more in the first or 8 meV in the second, and that gain is counted. One that runs out of steps may have up to 50 meV left. The size correction (after Kumagai and Oba) uses a static permittivity of 3.9 to 4.7 by axis. Of three sites it is on the one that is lowest at a charge of +1, by 0.01 and 1.07 eV in PBEsol. Its other charges were started only there, and on another site its levels may differ. Of the four sites that O has, only three were calculated.", "The remaining notes are on the crystal's structure and ground state.", "In a crystal of molecules, the gap in r²SCAN+rVV10 was typically 35 to 45% narrower than by G₀W₀ in our tests."], "caution": "Some of these results are doubtful; see the notes after them.", "values": {"host_band_gap_eV": 3.61, "stable_charges": [1], "further_charges_may_be_stable": true, "transition_levels": [], "formation_energy_with_fermi_level_at_valence_band_top_eV": {"+1": -0.71}, "formation_energy_with_fermi_level_in_mid_gap_eV": 1.09, "growth_for_these_energies": {"chemical_potentials_from_elements_at_0_K_eV": {"F": -3.06, "O": -2.08}, "in_equilibrium_with": ["the phases into which the crystal would decompose, in its place", "elemental C", "solid CO₂ from the Materials Project", "solid NH₄Cl from the Materials Project", "solid HPO₃ from our own calculations", "solid (NH₄)₄P₄O₁₂ from the Materials Project", "solid NH₄HPO₃F from the Materials Project"]}}, "structure": {"cell": {"a": 16.771, "b": 11.08, "c": 11.107, "beta": 129.59}, "sites": [["C", "8f", 0.1222, 0.1736, 0.4041], ["C", "8f", 0.123, 0.2126, 0.1937], ["C", "8f", 0.1276, 0.2993, 0.4312], ["C", "8f", 0.1315, 0.334, 0.2214], ["C", "8f", 0.1325, 0.3783, 0.3411], ["H", "8f", 0.1041, 0.0445, 0.2515], ["H", "8f", 0.1249, 0.0013, 0.4709], ["H", "8f", 0.119, 0.1731, 0.1008], ["H", "8f", 0.1096, 0.1125, 0.5664], ["H", "8f", 0.129, 0.3298, 0.5253], ["H", "8f", 0.1374, 0.475, 0.3605], ["H", "8f", 0.2277, 0.3175, 0.8852], ["P", "8f", 0.1023, 0.1914, 0.7986], ["O", "4e", 0, 0.7415, 0.25], ["O", "8f", 0.0682, 0.0935, 0.6807], ["O", "8f", 0.1573, 0.2962, 0.7824], ["O", "8f", 0.1662, 0.148, 0.9651], ["N", "8f", 0.1213, 0.0909, 0.4892], ["N", "8f", 0.1182, 0.1363, 0.2837], ["Cl", "8f", 0.1421, 0.4304, 0.1105]], "relaxed_in": "r²SCAN+rVV10", "starting_structure": "a measured one from the Crystallography Open Database"}, "ground_state": {"method": "r²SCAN+rVV10", "program": "our DFT code", "energy_above_hull_meV_per_atom": 172, "magnetic_order": "none"}, "notes_on_the_results": {"notes": ["Aligned by the mean electrostatic potential, HSE06's valence-band top lies 0.40 eV below r²SCAN+rVV10's, and its conduction-band bottom 0.43 eV above r²SCAN+rVV10's, whose gap is 2.78 eV with the supercell's settings. Unless it is said below, a deep level stays put while those edges move, so its depth changes by that edge's shift.", "The formation energies and levels are from single points in our DFT code with r²SCAN+rVV10, at the same k-point, on the structures that VASP relaxed: the perfect cell's and the defect's at charges of +1 and −1. The elements' energies are our DFT code's too, as the chemical potentials are. The structures, the spins, the orbitals that decide which states count and the trapped electron's binding are VASP's. So are r²SCAN's own gap and band edges above.", "At a charge of +1, it has 1 P at 1.59 Å and 1 H at 1.78 Å, where O had 1 H at 1.02 Å and 1 P at 1.56 Å. At a charge of −1, it has 1 P at 1.80 Å and 2 H at 2.07 Å, where O had 1 H at 1.02 Å and 1 P at 1.56 Å, and lies 1.5 Å off the site.", "By these energies the crystal can't form from Cl₂, H₂, N₂ and O₂ at 1000 K and 1 bar (−1.20 eV for Cl, −0.71 eV for H, −1.03 eV for N and −1.10 eV for O), so, of the growths that its competing phases allow, the one that needs the least of those gases is taken, whether or not it is the best. These energies put the crystal 171 meV per atom above its competing phases of other formulas, so it is taken as level with them, which narrows the chemical potentials' range or fixes them.", "At a charge of +1 and −1 at least one starting structure didn't settle, or rearranged the whole cell, and is left out.", "These further numbers aren't settled. At a charge of 0 the search for a trapped electron found one that is bound by 1.16 eV, but only 22% of it lies on its leading atom. The distortion that traps the electron costs 0.39 eV, so that its light would peak at 2.05 eV.", "At a charge of −1, but for the move of the conduction-band bottom to HSE06's, electrons are bound hardly more deeply than in the perfect crystal, if at all, and may lie on the host. So that charge isn't counted. Whether a charge more negative than +1 is stable isn't known, since that turns on an energy that this method can't give.", "These numbers aren't settled, and are only for information. With the Fermi level at the valence-band top, the formation energy came out at 5.06 eV at a charge of −1. Counted from the valence-band top, the runs put the level (+1/−1) at 2.88 eV.", "With the Fermi level less than 0.71 eV above the valence-band top its energy is below zero, so it would form until it had pushed the Fermi level back. No growth is in equilibrium with so unstable a crystal. Its own atoms' chemical potentials are on average 0.17 eV higher than those that are used, and one element's may be many times that, which would shift the formation energies, but not the levels. The supercell's shape and volume were held, and the strain around this F reaches its images, so the formation energies may be too high or too low.", "Only the nearest neighbours are listed, so longer bonds may be left out. HSE06 often makes so wide a gap too narrow, by a few tenths of an eV or, in the widest, by over 2 eV, so levels may lie further from one edge or both than is given, and one just inside the true gap may be missed. The edges' error also passes into the formation energies of charged states, and of those with a shallow or localised carrier."]}, "run_times": {"this_property": ["Our DFT code, r²SCAN single point, 2 runs (78 atoms): 9 s (16 k-points) and 25 s (60 k-points) on 16 vCPUs (Intel Xeon).", "Our DFT code, r²SCAN single point with band energies, 3 runs (78 atoms): from 20 s (3×3×3 k-mesh, bands at 4 k-points) to 31 s (16 k-points, bands at 25 k-points) on 16 vCPUs (Intel Xeon), summing to 77 s.", "Our DFT code, HSE06 single point with band energies (78 atoms, 16 k-points, bands at 1 k-point): 4.8 min on 32 vCPUs (Intel Xeon).", "Our DFT code, r²SCAN DFPT Γ-point phonons, permittivity and Born charges with their ground state (78 atoms, 24 k-points, further k-points of its own for the field's response): 9.4 min on 16 vCPUs (Intel Xeon).", "pydefect, finite-size charge corrections, 20 runs: 2 to 3 s each on 4 vCPUs, summing to 46 s.", "Our DFT code, r²SCAN+rVV10 single point, 3 runs (78 atoms, 1 k-point): from 13 s to 27 s (charged cell) on 4 vCPUs (Intel Xeon), summing to 57 s.", "Our DFT code, r²SCAN+rVV10 single point with band energies (78 atoms, 3×3×3 k-mesh, bands at 4 k-points): 70 s on 4 vCPUs (Intel Xeon).", "Its runs, timed or not, include those on the perfect crystal, and any on an element, but not those behind its hull of competing phases."]}}